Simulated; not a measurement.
{"formula": "La2Rh3Sb2", "space_group": "I2_13", "property": "electric field gradients and quadrupole couplings", "method": {"name": "r²SCAN", "program": "dft", "known_error": "In our tests on 74 crystals, 83 quadrupole couplings of various elements lay typically 10% from the measured ones, and within 25% four times in five, though small ones can be far off."}, "notes": ["The gradients are for atoms at rest. Vzz is the tensor's principal value of largest size. A coupling is the size of eQVzz/h, for the isotope's tabulated quadrupole moment Q (Stone, IAEA, INDC(NDS)-0833, 2021).", "Spin–orbit coupling is left out, which can move the gradients at and beside Sb. In our tests it moved some heavy elements' by next to nothing, and Bi's in Bi₂Se₃ by over half."], "caution": "Some of these results are doubtful; see the notes after them.", "values": {"sites": {"La": {"Vzz_1e21_V_per_m2": -5.73, "asymmetry": 0.0, "isotope": "139La", "quadrupole_coupling_size_MHz": 28.5, "highest_NQR_line_MHz": 6.11}, "Rh": {"Vzz_1e21_V_per_m2": -10.8, "asymmetry": 0.03}, "Sb": {"Vzz_1e21_V_per_m2": -20.2, "asymmetry": 0.0, "Vzz_axis": "along ⟨111⟩", "isotope": "121Sb", "quadrupole_coupling_size_MHz": 265, "highest_NQR_line_MHz": 79.6}}}, "structure": {"cell": {"a": 8.726}, "sites": [["La", "8a", 0.0046, 0.0046, 0.0046], ["Rh", "12b", 0.2226, 0, 0.25], ["Sb", "8a", 0.2882, 0.2882, 0.2882]], "relaxed_in": "r²SCAN", "starting_structure": "a calculated one from the Alexandria database"}, "ground_state": {"method": "r²SCAN", "program": "dft", "energy_above_hull_meV_per_atom": 24, "magnetic_order": "none"}, "notes_on_the_results": {"notes": ["Among the atoms of Sb, Vzz lies along 4 different directions.", "By Löwdin's projections, Sb's p orbital along the axis of Vzz holds 1.26 electrons, and the two across it 1.13 each on average. These counts move charge from anions to cations, so they compare only between sites with like neighbours, and to about 0.03 electron. In our tests an imbalance of under 0.2 electron followed the gradient poorly.", "At La and Rh, a coarser mesh of k-points may change the gradient by up to a quarter, or by 0.04 × 10²¹ V/m² where it is small."]}, "run_times": {"this_property": ["r²SCAN single point with electric field gradients (14 atoms, 9×9×9 k-mesh): 16 s on 16 vCPUs (AMD EPYC).", "r²SCAN single point with electric field gradients (14 atoms, 256 k-points): 39 s on 4 vCPUs (AMD EPYC).", "r²SCAN single point (14 atoms, 256 k-points): 67 s on 4 vCPUs (Intel Xeon).", "Together these used 11 vCPU-minutes."]}}